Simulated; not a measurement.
{"formula": "Ag2InAlO4", "space_group": "P-3m1", "property": "point defect", "of": {"defect": "Mg on In's site"}, "method": {"name": "HSE06 supercell at one k-point, with the atoms held where r²SCAN left them after a search in PBEsol, and corrected for its size", "program": "VASP 6.6.1, with our DFT code for the band gap and the permittivities, and pydefect 0.10.1 for the correction"}, "notes": ["Charges from +1 to −1 were calculated, in a supercell of 96 atoms whose images lie 10.6 Å apart. There, at one mean-value k-point, away from Γ, VASP relaxed eight defect structures with PBEsol, and then, with r²SCAN, the best at each charge that the defect held. A relaxation stops, often at its first step in the second functional, once it is predicted to gain under 4 meV more in the first or 8 meV in the second, and that gain is counted. One that runs out of steps may have up to 50 meV left. The size correction (after Kumagai and Oba) uses a static permittivity of 7.8 to 10.8 by axis.", "Only the nearest neighbours are listed, so longer bonds may be left out.", "The remaining notes are on the crystal's structure and ground state.", "r²SCAN puts Cu's and Ag's filled d levels too high, so such a compound's gap is typically 0.8 to 1.5 eV too narrow, and can close."], "caution": "Some of these results are doubtful; see the notes after them.", "values": {"host_band_gap_eV": 2.04, "stable_charges": [0, -1], "transition_levels": [{"charges": "0/-1", "above_valence_band_eV": null, "below_conduction_band_eV": null}]}, "structure": {"cell": {"a": 3.071, "c": 12.557}, "sites": [["Ag", "2d", "1/3", "2/3", 0.2604], ["In", "1a", 0, 0, 0], ["Al", "1b", 0, 0, 0.5], ["O", "2d", "1/3", "2/3", 0.094], ["O", "2d", "1/3", "2/3", 0.4279]], "relaxed_in": "r²SCAN", "starting_structure": "a calculated one from the Open Quantum Materials Database"}, "ground_state": {"method": "r²SCAN", "program": "our DFT code", "energy_above_hull_meV_per_atom": 96, "magnetic_order": "none"}, "notes_on_the_results": {"notes": ["VASP then ran HSE06 on three of the defect's structures and on the perfect cell, with the atoms held. Those are the states that were stable in r²SCAN or might become so, and the hybrid hasn't tested any other charge. The valence-band top is the perfect cell's highest level, moved by r²SCAN's step from its k-point to the true top, and the gap of 2.0 eV is HSE06's by our DFT code.", "A carrier is widely spread in the hybrid. In so small a cell its exchange with itself and the size correction then make its level too deep, so that isn't settled. In our tests such acceptors came out 0.15 to 0.35 eV deeper than measured.", "As the Fermi level rises through the gap, the defect's charge goes from 0 to −1. (0/−1) isn't settled, and came out 0.34 eV above the valence-band top and 1.71 eV below the conduction-band bottom. No positive state was found to be stable in the gap.", "Counting from the valence-band top, the study from r²SCAN's energies, in the same gap, has (0/−1) at 0.18 eV.", "At a charge of −1, it has 6 O at 2.05 Å, where In had 6 O at 2.13 Å. At a charge of 0, with one unpaired electron and 47% of the atoms' spin on four Ag and four O, it has 6 O at 2.05 Å, where In had 6 O at 2.13 Å.", "In HSE06 some of the charge is in a band at a charge of +1, so that state is left out.", "At a charge of 0 a carrier has a wide orbital, which in so small a cell gains up to 0.11 eV too much by exchange with itself, so it may be bound that much less.", "These further numbers aren't settled. A state at a charge of +1 isn't counted, since some of the charge is in a band. If it is counted, then by HSE06's own states, at +1, 0 and −1, (+1/0) lies 0.04 eV above the valence-band top. The energy of so spread a hole depends on the cell. At its one k-point, the perfect crystal's highest filled level lies 0.01 eV below the valence-band top, and the hole gains up to 0.11 eV by exchange with itself."], "on_the_method": {"known_error": "Only two deep acceptors' levels were checked, which were 0.06 and 0.13 eV deeper than measured."}}, "run_times": {"this_property": ["Our DFT code, r²SCAN single point (8 atoms, 144 k-points): 8 s on 4 vCPUs (Intel Xeon).", "Our DFT code, HSE06 single point with band energies (8 atoms, 225 k-points, bands at 2 k-points): 27 s on 16 vCPUs (AMD EPYC).", "Our DFT code, r²SCAN single point with band energies (8 atoms, 225 k-points, bands at 4 k-points): 9 s on 4 vCPUs (Intel Xeon).", "Our DFT code, r²SCAN DFPT Γ-point phonons, permittivity and Born charges with their ground state (8 atoms, 225 k-points, further k-points of its own for the field's response): 31 s on 16 vCPUs (AMD EPYC).", "pydefect, finite-size charge corrections, 11 runs: 2 to 4 s each on 4 vCPUs, summing to 33 s.", "Its runs, timed or not, include those on the perfect crystal, and the semilocal search for the defect's structures."]}}